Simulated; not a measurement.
{"formula": "Ti2TaAl", "space_group": "P4/mmm", "property": "magnetic moments under pressure", "method": {"name": "r²SCAN, from cells of slightly less and more volume with the shape and atoms relaxed, at 0 K", "program": "dft", "known_error": "In our tests of r²SCAN on three strongly magnetic metals, the net moment's fall with pressure was within 12% of the measured one in two of them, but three times too small in YFe₂, and in 29 crystals whose d ln m/d ln V was 1 or more, another meta-GGA found no magnetic order in half, and typically differed by a factor of two in the rest."}, "notes": ["The values leave out spin–orbit coupling."], "caution": "The crystal's structure or ground state is in some doubt; see the notes after the results.", "values": {"log_moment_slope_with_log_volume": 7.24, "hydrostatic_bulk_modulus_GPa": 122}, "structure": {"cell": {"a": 3.293, "c": 6.267}, "sites": [["Ti", "2g", 0, 0, 0.2464], ["Ta", "1c", 0.5, 0.5, 0], ["Al", "1d", 0.5, 0.5, 0.5]], "relaxed_in": "r²SCAN", "starting_structure": "a calculated one from the Alexandria database"}, "ground_state": {"method": "r²SCAN", "program": "dft", "energy_above_hull_meV_per_atom": 54, "magnetic_order": "antiferromagnetic"}, "notes_on_the_results": {"notes": ["With 2% less and more volume (steps of 0.02 in ln V), and the shape and atoms relaxed, in the same magnetic order, the pressure changes by +2.51 and −2.36 GPa, which is a bulk modulus of 122 GPa. Each 1% of volume changes a by 0.30% and c by 0.39%.", "The integral of the spin density's size, which is 0.43 μB per atom, changes by −15.97% when squeezed and by +12.98% when stretched, so d ln m/d ln V is 7.24.", "The remaining notes are on the crystal's structure and ground state.", "Another structure of this formula, one built by analogy with a form of Ti₂NbAl, in space group Cmcm, lies 43 meV per atom below the crystal.", "DFT often gives a metal weak moments that the real one lacks, so this one's may not be real."]}, "run_times": {"this_property": ["r²SCAN relaxation in a fixed cell, 5 runs (8 atoms, 800 k-points, spin-polarised): from 23 s (2 steps) to 55 s (3 steps) on 16 vCPUs (Intel Xeon), summing to 3.0 min."]}}